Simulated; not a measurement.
{"formula": "Pd5Ga3", "space_group": "Pbam", "property": "surface energy and work function", "of": {"face": "(1 0 0)", "termination": "Pd, with Ga at 0.20 Å beneath it as cut"}, "method": {"name": "r²SCAN on a slab", "program": "dft", "known_error": "In our r²SCAN tests, work functions were 0.2 eV too low on average and up to 0.7 (37 faces of 16 crystals), and five elements' mean surface energies within 21% of measurement; compounds' are untested."}, "notes": ["The surface stress is rough: in our test on one face of a metal, it went from 0.8 to 1.9 N/m with the mesh and the thickness.", "The cut breaks 28.1 Pd–Ga (2.57 to 2.96 Å) and 23.4 Pd–Pd (2.76 to 2.91 Å) bonds per nm², for the two new faces together.", "The slab is bare and stoichiometric. A learned potential (PET-OMat) chose its cut and starting positions, from which r²SCAN relaxed it. A reconstruction may have been missed, and no other thickness was tried."], "caution": "The crystal's structure or ground state is in some doubt; see the notes after the results.", "structure": {"cell": {"a": 5.463, "b": 10.586, "c": 4.029}, "sites": [["Pd", "2a", 0, 0, 0], ["Pd", "4g", 0.0987, 0.2688, 0], ["Pd", "4h", 0.1878, 0.6046, 0.5], ["Ga", "2c", 0, 0.5, 0], ["Ga", "4h", 0.1514, 0.8541, 0.5]], "relaxed_in": "r²SCAN", "starting_structure": "a calculated one from the Materials Project", "slab": {"atoms": 32, "thickness_A": 10.9, "surface_cell": {"a": 4.03, "b": 10.59, "gamma": 90.0}}}, "values": {"surface_energy_J_per_m2": 1.3, "work_function_eV": 4.49, "tensile_surface_stress_averaged_over_directions_N_per_m": 1.1, "outer_atoms_move_out_from_slab_middle_A": {"Pd": -0.23}}, "ground_state": {"method": "r²SCAN", "program": "dft", "energy_above_hull_meV_per_atom": 13, "magnetic_order": "none"}, "notes_on_the_results": {"notes": ["The remaining notes are on the crystal's structure and ground state.", "Learned potentials relaxed some other structures of this formula and put them higher, and DFT didn't calculate them, so one may still be lower."]}, "run_times": {"this_property": ["The learned potential PET-OMat, first guess at the structure, which DFT may not use (16 atoms): 11 s on 4 vCPUs (Intel Xeon).", "The learned potential PET-OMat, screening and relaxations of candidate slabs, 3 runs (at most 112 atoms): from 50 s (1 face) to 3.0 min (14 faces) on 16 vCPUs (AMD EPYC), summing to 4.8 min.", "r²SCAN relaxation in a fixed cell, 6 runs (cell with vacuum): from 27 s (16 atoms, 63 k-points, 4 steps) to 4.0 min (80 atoms, 16 k-points, 5 steps) on 16 vCPUs (Intel Xeon), summing to 11 min.", "r²SCAN single point, 11 runs: from 29 s (16 atoms, 140 k-points, cell with vacuum) to 4.4 min (80 atoms, 36 k-points, cell with vacuum) on 16 vCPUs (Intel Xeon), summing to 14 min.", "Together these used 7.9 vCPU-hours.", "These runs were for 6 cuts of its faces together."]}}